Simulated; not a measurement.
{"formula": "FrNaFe2Cl8", "space_group": "C2/m", "property": "effective masses", "method": {"name": "r²SCAN+U+rVV10 without spin–orbit coupling or phonons, as the bare bands' conductivity masses, averaged over each edge's carriers at 300 K", "program": "The DFT code and BoltzTraP2 26.3.1"}, "notes": ["A carrier's mass is the harmonic mean over directions.", "The distance to the next band is the least at one k-point, among the states within 0.1 eV of the edge.", "The masses are averaged over magnetic domains.", "Spin–orbit coupling on its heavy atoms can change the masses markedly.", "The moments are held in their order, which a real crystal may have lost at 300 K. Another order, even of nearly the same energy, can halve or double a heavy mass.", "Values are capped at 50 mₑ. A heavier mass is only rough, and the interpolation's noise can make it far too light.", "These masses can depend strongly on the U, and with the same U two codes differed by a quarter in one of our tests. Real carriers in such a crystal may hop as small polarons, which are left out.", "The remaining notes are on the crystal's structure and ground state.", "Nearly all the compounds of Fr from which the hull is built are copies of like elements' compounds, so a missing competing phase is likelier than usual.", "In our tests on five chlorides and bromides, the gap in r²SCAN with a U was up to 1.5 eV too narrow.", "r²SCAN+U+rVV10 can choose the wrong magnetic order, or give one to a crystal that really has none."], "caution": "Some of these results are doubtful; see the notes after them.", "values": {"electron_mass_mₑ": "over 50", "electron_masses_by_direction_mₑ": {"at 15° from the normal to the bc plane": 49, "at 15° from c": "over 50", "along b": "over 50"}, "electron_density_of_states_mass_mₑ": 20, "effective_density_of_conduction_states_at_300_K_per_cm3": 2.2e+21, "distance_to_the_next_conduction_band_of_its_spin_eV": 0.0, "hole_mass_mₑ": 4.3, "hole_masses_by_direction_mₑ": {"at 9° from the normal to the bc plane": 2.4, "along b": 5.5, "at 9° from c": 11}, "hole_density_of_states_mass_mₑ": 4.7, "effective_density_of_valence_states_at_300_K_per_cm3": 2.6e+20, "distance_to_the_next_valence_band_of_its_spin_eV": 0.01}, "structure": {"cell": {"a": 10.355, "b": 7.359, "c": 9.832, "beta": 104.1}, "sites": [["Fr", "2a", 0, 0, 0], ["Na", "2c", 0, 0, 0.5], ["Fe", "4i", 0.4143, 0, 0.7056], ["Cl", "4i", 0.2638, 0, 0.5052], ["Cl", "4i", 0.3322, 0, 0.8928], ["Cl", "8j", 0.045, 0.2587, 0.7142]], "relaxed_in": "r²SCAN+U+rVV10 (U = 2.5 eV on Fe)", "starting_structure": "a guess, made by putting other elements into another crystal's structure, with its cell estimated from like compounds, by learned potentials and a fit to DFT's volumes"}, "ground_state": {"method": "r²SCAN+U+rVV10", "program": "dft", "energy_above_hull_meV_per_atom": 27, "magnetic_order": "antiferromagnetic"}, "notes_on_the_results": {"notes": ["Electrons: 48.7 mₑ at 15° from the normal to the bc plane, 75 at 15° from c and 80 along b, with a harmonic mean of 65. Their density-of-states mass, with all bands and valleys, is 19.8 mₑ. At the edge's own wavevector, the next band of its spin lies 0.02 eV higher. Among the states within 0.1 eV of the edge, that vertical distance falls to zero.", "The magnetic cell is twice as large as the crystal's primitive cell. That folds the bands, so the next band can be the same one, brought from another wavevector."], "on_the_method": {"known_error": "We have no test on magnets or on bands as narrow as its electrons' and holes', whose masses depend strongly on the functional and the U, and whose real carriers often hop as small polarons."}}, "run_times": {"this_property": ["r²SCAN+U+rVV10 single point with band energies, 5 runs (24 atoms, 54 k-points, spin-polarised): from 79 s (bands at 14 k-points) to 10 min (bands at 320 k-points) on 16 vCPUs (Intel Xeon), summing to 27 min.", "BoltzTraP2, band interpolation and Boltzmann transport (24 atoms, 40 bands, 285 irreducible k-points): 15 s on 4 vCPUs (AMD EPYC).", "Together these used 7.2 vCPU-hours."]}}